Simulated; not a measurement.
{"formula": "AlP", "space_group": "F-43m", "property": "the optical frequencies, with the atoms that move in each", "method": {"name": "lattice dynamics at Γ, starting from the crystal as relaxed in HSEsol", "program": "our DFT code", "run_in": "HSEsol", "as_run": ["Our DFT code calculated the vibrations at Γ by perturbation theory in HSEsol, for the relaxed crystal."], "in_general": "The harmonic frequencies at the zone centre of the primitive cell are calculated in the ground state's own method and magnetic order, for a metal or an insulator. They leave out the longitudinal shift, anharmonicity and the rest of the zone, so they can't show that a crystal is stable. Against 15 or more crystals' measurements, r²SCAN's and HSE06's highest frequency was typically 2 or 3% off, more if soft. Our DFT code gives the force constants, or VASP the forces on displaced atoms, from which our own scripts take them. The scripts impose the crystal's symmetry and the acoustic sum rule, and find the modes."}, "notes": ["Our DFT code calculated the vibrations at Γ by perturbation theory in HSEsol, for the relaxed crystal."], "values": {"lowest_optical_vibration_at_Γ_in_cm⁻¹": 448, "highest_vibration_at_Γ_without_the_longitudinal_shift_in_cm⁻¹": 448}, "structure": {"cell": {"a": 5.454}, "sites": [["Al", "4a", 0, 0, 0], ["P", "4c", 0.25, 0.25, 0.25]], "relaxed_in": "HSEsol", "starting_structure": "a measured one from the Crystallography Open Database"}, "notes_on_the_results": {"notes": ["Optical vibrations at Γ in cm⁻¹: 448 (×3). Its kinetic energy is 53% Al and 47% P. In a polar crystal these are the transverse frequencies.", "Each element's frequency in cm⁻¹, if one of its atoms moved in every primitive cell, all in step, with the other atoms held, as a root mean square over sites and directions: Al 327 and P 306. That leaves out the forces between an atom and its own copies, the nearest 3.9 Å away, so an atom that moved alone could be far faster. The root mean square of all the frequencies at Γ, with the three acoustic ones as zero, is 317 cm⁻¹."]}, "run_times": {"this_calculation": ["Our DFT code, HSEsol DFPT Γ-point phonons with their ground state (2 atoms, 6×6×6 k-mesh): 13 s on 16 vCPUs (Intel Xeon)."]}}